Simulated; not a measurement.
{"step": "NH2* → NH* + H*", "face": "D0₂₃-ZrAl₃(110)", "about": "Part of a network of reactions for the thermal atomic layer deposition of ZrAl3 on itself. The slab was cut from the crystal at rev-vdW-DF2's lattice (a = 4.007, c = 17.296 Å), and is 8.6 Å thick, with its lowest 57% of atoms held and Al outermost. In rev-vdW-DF2 it had the lowest surface energy of 26 endings of 5 low-index faces that aren't polar, each in its smallest cell, at chemical potentials midway between those of the film's equilibria with its two neighbouring solids. In rev-vdW-DF2's tests of this slab with Cl, CO and an adatom, a finer k-mesh than the energies' moved an energy of adsorption by up to 0.03 eV (1.9%), a wider cell (where the site was the same) by 0.01 eV (0.7%), and more held layers by 0.05 eV (3.6%), where the percentages are of those energies' mean size. The film is taken to be this form of the crystal, though it may grow in another, or be amorphous.", "method": "Plane-wave PAW DFT in our DFT code. rev-vdW-DF2 made the structures and vibrations, from starts that learned potentials proposed, and r²SCAN+rVV10, optB88-vdW and RPBE are single points on those structures. optB88-vdW is close kin to rev-vdW-DF2, so their agreement shows little, and RPBE has no dispersion, so it binds large fragments too weakly. A star marks what is adsorbed. Each fragment is alone in its cell on a clean face, where a film that grows is crowded and rough. Energies are electronic, with no zero-point energy unless they say so. The slab is Al66Zr18, with its lowest 48 atoms held, in a cell of 1.47 nm² by 25 Å, with a dipole correction. Its k-mesh is 2×2 shifted for structures and 3×3 shifted for energies, which are extrapolated from a Gaussian smearing of 0.2 eV. Each energy had a search for lower electronic states. rev-vdW-DF2's also tested for a magnet, and the other methods have spin only where it found one. Wavenumbers are with the slab held still, so by the reduced mass the stretch of a bond to one of its atoms is too low, by up to about half where that atom is much the lighter. Reactants and products are each at their lowest found, and apart, from runs that aren't among those timed here. Atoms count as bonded within 1.22 times the sum of their covalent radii plus 0.1 Å, and hollows of different stacking aren't told apart.", "search": "The learned potential PET-MAD began 18 scans and 40 guesses with the bonds half made, and refined the lowest, which it also tried at 24 other places. Another learned potential climbed from 32 copies of the lowest tops. DFT tried 2 of the lowest paths, and a lower one may exist. Moves between sites and conformers are taken to be faster than the step. One calculator jumped between all these structures, which is the likely cause of any warning on its trajectory's energy.", "known_errors": ["Against 15 barriers of small molecules on Ru, Rh, Ir and NiAl, derived from measurements (three are those of functionals that match molecular beams, one of them RPBE), the mean absolute error was 0.41 eV (46% of the mean size) in rev-vdW-DF2, 0.50 (55%) in r²SCAN+rVV10, 0.35 (39%) in optB88-vdW and 0.16 (18%) in RPBE. On average rev-vdW-DF2 put the 7 from the gas 0.56 eV (77%) too low, the 5 splittings on the surface 0.29 eV (31%) too low and the 3 recombinations 0.28 eV (22%) too high. In rev-vdW-DF2, 29 differences between them of over 0.2 eV (0.87 on average) were 58% off, and 86% had the right sign. So rev-vdW-DF2 missed our pass mark (0.2 eV and 25%, with differences under 50% off and 85% right in sign). RPBE met it. Trends between faces are barely tested. No measured case had a halogen, a precursor or a large ligand, or was on Mo or a silicide.", "A random 162 steps were searched again on PET-MAD alone, about three times as hard and from another seed. In rev-vdW-DF2 its top was over 0.1 eV lower (about 14% of a typical barrier) in 24, and that much higher in 11. Only 10 of the lower ones were converged saddles that lead to the products, and those were at most 0.5 eV lower.", "As a test of the program alone, VASP made r²SCAN+rVV10 single points on the same structures for 1099 steps of smaller fragments without spin. Its barriers differed from our DFT code's by a mean 0.004 eV (0.6% of their mean size), and by at most 0.03."], "outcome": "The top is a saddle that was converged on DFT's forces, with a negative curvature along its mode. DFT relaxations from its two sides gave the structures before and after it. Those could stop at 0.05 eV/Å, so either may be a shelf and no true minimum.", "top_above_the_reactants_eV": {"rev-vdW-DF2": 1.35, "r²SCAN+rVV10": 1.49, "optB88-vdW": 1.36, "RPBE": 1.53, "range": "0.18 eV, 13% of their mean size (0.14 eV without RPBE)"}, "reaction_energy_eV": {"rev-vdW-DF2": 0.17, "r²SCAN+rVV10": 0.23, "optB88-vdW": 0.1, "RPBE": 0.36, "range": "0.26 eV, 121% of their mean size (0.13 eV without RPBE)", "signs": "agree"}, "rates": {"about": "By transition-state theory, at kT/h over the highest in free energy of the top and the two sides, with no tunnelling, diffusion or count of equivalent paths. Where two fragments meet, a constant is per site, and is to be multiplied by both coverages. The adsorbate's atoms vibrate harmonically on a rigid slab, with imaginary modes and those under 50 cm⁻¹ raised to that, which understates the entropy of what is loosely bound.", "°C": [200, 300, 400], "forward": {"rev-vdW-DF2_zero_point_change_to_the_top_eV": -0.2, "rev-vdW-DF2_prefactor_over_the_top_at_300_°C_per_s": "7.3e+12", "log10_rate_constant_per_s": {"rev-vdW-DF2": [0.5, 2.7, 4.3], "r²SCAN+rVV10": [-0.9, 1.5, 3.3], "optB88-vdW": [0.4, 2.6, 4.2], "RPBE": [-1.4, 1.2, 3.0], "range": [1.9, 1.5, 1.3], "range_without_RPBE": [1.4, 1.2, 1.0]}}, "backward": {"rev-vdW-DF2_zero_point_change_to_the_top_eV": -0.03, "rev-vdW-DF2_prefactor_over_the_top_at_300_°C_per_s": "1.1e+13", "log10_rate_constant_per_s": {"rev-vdW-DF2": [0.8, 3.0, 4.5], "r²SCAN+rVV10": [-0.1, 2.3, 3.9], "optB88-vdW": [-0.1, 2.2, 3.9], "RPBE": [0.9, 3.1, 4.6], "range": [1.0, 0.9, 0.7], "range_without_RPBE": [0.9, 0.8, 0.6]}}}, "in_rev-vdW-DF2": {"apart": {"NH2*": "N to 2 Al", "H*": "H to 2 Al", "NH*": "N to 2 Al and 1 Zr"}, "along_the_path": {"before": {"eV_against_the_top_on_the_structures_mesh": -0.87, "parting_N1–H2_Å": 1.03, "bonded": "N to 2 Al"}, "top": {"eV_against_the_top_on_the_structures_mesh": 0.0, "parting_N1–H2_Å": 1.45, "bonded": "N to 2 Al and 1 Zr; H to 1 Zr"}, "after": {"eV_against_the_top_on_the_structures_mesh": -1.07, "parting_N1–H2_Å": 2.59, "bonded": "N to 2 Al and 1 Zr; H to 2 Al and 1 Zr"}}, "at_the_top": {"bonds_to_the_slab_Å": {"N1–Al(s)": [1.93, 1.94], "N1–Zr(s)": [2.54], "H2–Zr(s)": [2.01]}, "own_bonds_Å": {"N1–H3": 1.03}, "bader_charge_e": -1.44, "bader_charges_e": {"N1": -1.71, "H2": -0.1, "H3": 0.37}, "work_function_eV": {"clean": 4.21, "with_it": 4.01}, "d_band_centre_of_the_bonded_atoms_when_clean_eV": 1.24, "largest_move_of_a_slab_atom_Å": 0.17, "wavenumbers_cm-1": "1276i 290 351 455 526 766 862 1511 3366", "structure_Å": "N1 0.00 0.00 0.58; H2 0.95 -1.10 0.53; H3 0.08 -0.05 1.60; Zr(s) 1.07 -1.02 -1.48; Al(s) -1.65 -0.56 -0.24; Al(s) 0.57 1.66 -0.25"}}, "run_times": ["a search for a fragment's poses with the learned potential PET-MAD (87 atoms): 126 s on 16 vCPUs (Intel Xeon).", "a search for a step's saddles with the learned potential PET-MAD (87 atoms): 806 s on 16 vCPUs (Intel Xeon).", "rev-vdW-DF2 search for a saddle and its ends in our DFT code, with the learned potential PET-MAD choosing the steps (87 atoms): 1,061 s on 16 vCPUs (Intel Xeon).", "rev-vdW-DF2 relaxation of a slab in our DFT code (84 atoms): 34 s on 16 vCPUs (Intel Xeon).", "rev-vdW-DF2 single point on a slab in our DFT code, with a search for lower electronic states, 3 runs (84 to 87 atoms): 63 to 296 s each on 16 vCPUs (AMD EPYC, Intel Xeon).", "r²SCAN+rVV10 single point on a slab in our DFT code, with a search for lower electronic states, 2 runs (84 to 87 atoms): 99 to 198 s each on 16 vCPUs (AMD EPYC, Intel Xeon).", "optB88-vdW single point on a slab in our DFT code, with a search for lower electronic states, 2 runs (84 to 87 atoms): 36 to 56 s each on 16 vCPUs (AMD EPYC).", "RPBE single point on a slab in our DFT code, with a search for lower electronic states, 2 runs (84 to 87 atoms): 31 s each on 16 vCPUs (AMD EPYC).", "searches for saddles and their ends with a learned potential, and not DFT (87 atoms): 15 s on one shared H100.", "rev-vdW-DF2 force constants of an adsorbate by finite differences in our DFT code (87 atoms): 167 s on 16 vCPUs (AMD EPYC)."]}